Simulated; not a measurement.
{"formula": "C11H12N4O3S", "space_group": "P-1", "property": "band gap", "method": {"name": "HSE06, without phonons or spin–orbit coupling, but for the values that name the coupling", "program": "dft", "known_error": ""}, "notes": ["Coordinates of k are in the reciprocal axes of the conventional cell."], "structure": {"cell": {"a": 7.842, "b": 8.241, "c": 10.05, "alpha": 97.19, "beta": 91.1, "gamma": 114.49}, "sites": [["C", "2i", 0.0171, 0.4302, 0.3136], ["C", "2i", 0.0488, 0.3028, 0.3769], ["C", "2i", 0.0737, 0.8775, 0.6548], ["C", "2i", 0.1319, 0.7339, 0.2698], ["C", "2i", 0.1378, 0.6233, 0.7795], ["C", "2i", 0.1609, 0.2802, 0.9938], ["C", "2i", 0.1837, 0.4787, 0.823], ["C", "2i", 0.2232, 0.9328, 0.7522], ["C", "2i", 0.2552, 0.8055, 0.8137], ["C", "2i", 0.2846, 0.918, 0.2866], ["C", "2i", 0.3294, 0.449, 0.7283], ["H", "2i", 0.0532, 0.9786, 0.6057], ["H", "2i", 0.1287, 0.0709, 0.0942], ["H", "2i", 0.1685, 0.3459, 0.4496], ["H", "2i", 0.2283, 1.0174, 0.3146], ["H", "2i", 0.2601, 0.6508, 0.4086], ["H", "2i", 0.3216, 0.2785, 0.1541], ["H", "2i", 0.3141, 0.0749, 0.7776], ["H", "2i", 0.347, 0.9448, 0.191], ["H", "2i", 0.3745, 0.8455, 0.8866], ["H", "2i", 0.3918, 0.9343, 0.3637], ["H", "2i", 0.4435, 0.288, 0.5555], ["H", "2i", 0.4725, 0.6796, 0.5833], ["O", "2i", 0.2724, 0.3018, 0.6536], ["O", "2i", 0.4605, 0.7266, 0.5009], ["O", "2i", 0.4857, 0.5816, 0.7328], ["N", "2i", 0.014, 0.3112, 0.8172], ["N", "2i", 0.0265, 0.1922, 0.898], ["N", "2i", 0.1415, 0.6118, 0.341], ["N", "2i", 0.2105, 0.2023, 0.0854], ["S", "2i", 0.2783, 0.5167, 0.9982]], "relaxed_in": "r²SCAN+rVV10", "starting_structure": "a measured one from the Crystallography Open Database"}, "values": {"band_gap_eV": 3.52, "gap_type": "indirect, but nearly direct", "valence_top_at": "zone-boundary point k = (0, 0, 0.5)", "conduction_bottom_at": "zone-boundary point k = (0.5, 0, −0.5)", "least_direct_gap_eV": 3.55, "least_direct_gap_at": "zone-boundary point k = (0, 0, 0.5)", "band_gap_with_spin_orbit_eV": 3.52}, "ground_state": {"method": "r²SCAN+rVV10", "program": "dft", "energy_above_hull_meV_per_atom": 202, "band_gap_eV": 2.73, "magnetic_order": "none"}, "notes_on_the_results": {"notes": ["Spin–orbit coupling doesn't change the gap in r²SCAN on this structure, and so is taken not to change HSE06's.", "The remaining notes are on the crystal's structure and ground state.", "Its volume ends 5% smaller than in the measured structure from which it began. The calculation leaves out thermal and zero-point expansion."]}, "run_times": {"this_property": ["HSE06 single point with band energies (62 atoms, 18 k-points, bands at 6 k-points): 38 s on 32 vCPUs (Intel Xeon).", "r²SCAN single point, 2 runs (62 atoms): 11 s (18 k-points) and 37 s (75 k-points) on 16 vCPUs (Intel Xeon).", "r²SCAN single point with band energies, 2 runs (62 atoms, 18 k-points): 17 s (bands at 29 k-points) and 32 s (bands at 89 k-points) on 16 vCPUs (Intel Xeon).", "r²SCAN+SOC single point with band energies (62 atoms, 18 k-points, with a search for the band edges over many further k-points): 28 s on 16 vCPUs (Intel Xeon).", "Together these used 54 vCPU-minutes.", "Of these, the runs added for a study of the band edges with spin–orbit coupling (methods run: r²SCAN, r²SCAN+SOC) used 33 vCPU-minutes.", "A calculation may also rest on runs that weren't added for it."]}}